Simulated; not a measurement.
{"material": "amorphous SiO₂/largely crystalline HfO₂ with an oxide layer of 75% Sc and 25% Ti", "family": "dipole layers between amorphous silica and largely crystalline hafnia", "design": {"dopant": "Ti", "codopant": "Sc", "share": 75}, "added_cations_1e14_per_cm2": {"Sc": 5.44, "Ti": 1.81}, "method": "Learned potentials made this structure. NEP89 quenched the two films, and PET-MAD relaxed them, and then, with every mass set to 25 u, melted the middle of the stack at 5000 K, held it at 3200 K for 4.5 ps, cooled it to 1400 K in 9 ps and then to 100 K, and relaxed it. r²SCAN at 500 eV (PAW, Γ point, dipole correction) then relaxed it for up to 12 steps, towards 0.12 eV/Å. Atoms tagged 0 stayed where the potentials put them, and those tagged 2 moved as one body. The undoped stacks' and crystalline oxides' values were calculated beforehand in the DFT code, with the same PAW files. A threshold shift is the vacuum step of a blank, which is the same stack with a layer of HfO₂, less this stack's.", "check_against_measurements": "This method missed its check: for six elements, differences between mean shifts were 0.32 V off, where 0.25 was allowed and predicting no change gives 0.44. That supports a large change's direction, and not its size. The other quantities are unchecked. Measured with Sc alone, in other stacks: −0.05 V for a whole film of its oxide, with fixed charge taken out (Adachi et al., ECS Transactions 11(4), 157, 2007). Measured with Ti alone, in other stacks: about +0.25 V for 1 nm of its oxide (Maeng et al., Applied Physics Letters 96, 082905, 2010).", "limits": "There is no silicon channel, gate metal or fixed charge, and the layer was put at the interface by hand. The potentials have no explicit long-range electrostatics. PET-MAD's energies favour large dipoles more than r²SCAN's do, so it probably exaggerates differences between layers. The slab's free faces can set its gap. The melt's height is fixed by an assumed volume for each oxide, which the added thickness mostly repeats.", "note": "This is one small glass. Its step scatters from glass to glass by 0.6 to 1.2 V, depending on the layer, so only the mean of many is a prediction. A state's shares are as the DFT code divides it among the atoms, and another division would give other shares.", "zero_of_the_shifts": "The blank only adds HfO₂ to HfO₂, which should shift nothing, yet its vacuum step lies 0.26 ± 0.05 V from that of the stack with no layer, for an unknown cause. So the zero of these shifts is unsure by about that much, and those from the blank were mostly more negative than the measured ones. This layer's mean shift is negative from the blank and positive from the stack with no layer, so the calculation doesn't show which way it moves a threshold.", "threshold_shift_of_all_cells_V": {"mean": -0.134, "standard_error": 0.06, "cells": 128, "mean_from_the_stack_with_no_layer": 0.131}, "r2SCAN": {"vacuum_step_hafnia_less_silica_eV": -2.685, "slab_gap_eV": 2.376, "highest_filled_state_shares": {"O": 0.96, "Si": 0.03, "Hf": 0.0, "Ti": 0.0, "Sc": 0.01}, "lowest_empty_state_shares": {"O": 0.2, "Si": 0.0, "Hf": 0.03, "Ti": 0.76, "Sc": 0.01}, "threshold_shift_V": 1.066, "largest_force_left_eV_per_angstrom": 0.113, "dopants": {"Sc": {"effective_coordination_number": 4.47, "oxygen_bond_angstrom": 2.048, "share_of_its_oxygens_on_Si": 0.65, "share_of_its_oxygens_on_Hf": 0.57}, "Ti": {"effective_coordination_number": 4.77, "oxygen_bond_angstrom": 1.896, "share_of_its_oxygens_on_Si": 0.5, "share_of_its_oxygens_on_Hf": 0.6}}, "Si_O_Si_bridges": 37, "oxygens_on_one_Si": 23, "O_O_bonds": 0}, "structure_from_the_learned_potentials": {"cell_angstrom": [10.5, 10.5, 29.0], "elements": "O O O O O O Si Si O Si Si O Si Si O O O Si O O O O O Si O Si O O O O O O Si O O Si Si Si O Si O O O O Si O O O Si O O Si Si Si O Si O O O Si O Si O O O Si O O O Si O O O Hf O Hf O O Hf O O O O O Hf Hf O O O O O O Hf O Hf O O O O Hf O O O O O O Hf Hf Hf Hf O O Hf O O O Hf Hf O O O Hf O O O Hf Hf Hf O Hf O O O Hf Hf O O Hf O O O O O Hf O O O Ti Sc O O O O O O O Sc Sc Sc O O Ti Sc O Sc", "tags": "010010110101110000001111100001100101110110010101000011100010001111111111211221122212122212112112111122211112121122222122212122222121121112112111111111111111111111111", "positions_angstrom": [[6.141, 8.973, 7.503], [0.954, 5.92, 12.162], [9.391, 1.949, 9.263], [10.166, 5.298, 6.457], [1.038, 7.778, 10.013], [6.963, 2.756, 8.615], [8.336, 3.202, 9.407], [8.888, 9.235, 15.449], [1.742, 6.793, 5.685], [4.468, 8.833, 10.709], [8.683, 5.002, 7.063], [8.941, 0.144, 11.374], [7.532, 3.068, 12.509], [3.604, 9.783, 14.932], [5.403, 3.307, 6.658], [3.148, 7.397, 7.862], [1.824, 9.548, 8.186], [3.17, 6.574, 6.457], [3.683, 3.306, 8.635], [4.172, 9.455, 9.252], [5.53, 9.881, 11.397], [4.914, 8.747, 14.641], [8.486, 6.556, 12.657], [3.599, 3.367, 10.289], [4.761, 7.265, 10.373], [0.199, 6.823, 6.207], [8.494, 9.266, 6.779], [4.538, 7.1, 5.728], [6.724, 8.22, 5.208], [0.201, 3.393, 12.399], [6.412, 1.906, 12.476], [7.877, 6.436, 6.842], [0.592, 8.653, 8.773], [2.104, 3.873, 10.7], [10.077, 9.801, 9.256], [9.036, 0.392, 9.755], [9.69, 10.09, 12.722], [5.368, 7.216, 14.461], [7.638, 0.006, 9.017], [7.056, 5.976, 12.335], [5.191, 3.263, 14.98], [3.407, 5.007, 6.708], [8.854, 4.558, 8.636], [3.979, 1.992, 11.074], [5.357, 8.448, 6.146], [10.473, 8.667, 12.646], [4.016, 9.436, 6.488], [0.575, 2.594, 14.988], [8.147, 7.855, 5.997], [7.968, 3.675, 6.377], [6.979, 1.038, 6.67], [7.304, 10.127, 7.49], [10.267, 2.348, 13.548], [5.349, 5.8, 10.095], [9.331, 7.651, 15.381], [4.506, 4.257, 7.624], [0.11, 7.644, 7.609], [5.345, 5.358, 8.538], [5.928, 6.974, 12.957], [3.329, 9.028, 7.936], [9.567, 7.525, 5.229], [6.842, 2.643, 7.005], [8.073, 3.325, 10.993], [10.278, 9.822, 16.261], [3.236, 8.886, 11.72], [7.349, 2.911, 17.542], [4.546, 4.59, 10.827], [3.295, 8.812, 16.479], [6.83, 5.846, 10.732], [1.461, 4.371, 12.086], [8.676, 9.895, 13.989], [9.875, 5.046, 15.003], [10.311, 3.693, 23.791], [3.482, 9.315, 18.373], [7.494, 9.378, 16.227], [10.309, 10.384, 22.265], [5.059, 9.265, 21.978], [6.885, 2.672, 19.169], [4.955, 6.586, 19.602], [5.059, 6.543, 21.779], [5.06, 4.014, 21.969], [6.807, 3.694, 23.788], [3.24, 2.642, 19.891], [8.559, 9.269, 21.972], [5.018, 1.565, 19.526], [6.809, 5.132, 22.259], [10.312, 6.5, 23.73], [10.307, 1.25, 23.742], [4.617, 5.483, 17.973], [1.558, 9.264, 21.974], [9.162, 5.51, 17.984], [3.24, 5.333, 20.101], [1.558, 7.791, 23.362], [3.358, 0.144, 20.067], [3.148, 4.036, 18.364], [8.56, 4.019, 21.976], [6.799, 0.247, 20.052], [8.311, 8.223, 18.566], [5.47, 8.276, 18.636], [6.903, 9.714, 18.066], [5.067, 1.292, 21.781], [8.559, 6.546, 21.776], [3.306, 8.94, 23.792], [1.357, 2.636, 17.925], [3.188, 7.817, 19.675], [10.335, 7.853, 20.036], [5.079, 4.889, 15.991], [1.559, 2.544, 23.367], [8.655, 6.583, 19.649], [5.058, 7.793, 23.365], [1.157, 7.912, 17.907], [8.974, 2.865, 17.907], [10.311, 5.13, 22.259], [3.31, 6.497, 23.734], [1.564, 6.541, 21.776], [10.307, 8.941, 23.789], [3.309, 10.378, 22.264], [10.229, 9.287, 18.57], [6.808, 6.5, 23.733], [6.81, 8.942, 23.791], [8.56, 1.298, 21.781], [1.58, 1.439, 19.687], [1.561, 4.011, 21.972], [6.891, 1.59, 16.755], [3.31, 3.691, 23.789], [3.31, 5.13, 22.259], [8.558, 7.796, 23.361], [5.061, 2.546, 23.363], [3.312, 1.249, 23.734], [8.624, 1.549, 19.707], [1.555, 1.291, 21.784], [6.81, 5.793, 20.047], [7.027, 4.318, 16.825], [6.809, 10.384, 22.266], [1.521, 4.636, 15.068], [10.285, 5.278, 20.156], [2.997, 4.264, 16.312], [8.56, 2.546, 23.368], [8.728, 0.21, 18.277], [10.36, 0.133, 20.159], [6.814, 1.251, 23.741], [10.361, 2.708, 19.98], [4.618, 2.721, 17.787], [1.48, 6.695, 19.602], [4.168, 6.184, 14.792], [6.943, 4.489, 13.019], [8.655, 2.532, 13.567], [10.359, 4.044, 18.619], [5.01, 1.671, 15.928], [1.357, 5.149, 18.221], [2.148, 9.372, 14.363], [4.406, 0.517, 13.986], [1.542, 0.002, 18.191], [3.13, 0.704, 15.979], [1.398, 6.605, 14.82], [2.4, 4.187, 13.4], [1.398, 8.242, 15.838], [1.267, 1.138, 16.345], [8.404, 5.794, 16.078], [5.015, 0.17, 18.019], [0.165, 0.82, 13.172], [4.97, 0.903, 12.228], [1.621, 7.867, 11.789], [6.498, 6.518, 15.503], [10.084, 6.67, 13.63]]}, "structure_after_r2SCAN": {"cell_angstrom": [10.5, 10.5, 29.0], "elements": "O O O O O O Si Si O Si Si O Si Si O O O Si O O O O O Si O Si O O O O O O Si O O Si Si Si O Si O O O O Si O O O Si O O Si Si Si O Si O O O Si O Si O O O Si O O O Si O O O Hf O Hf O O Hf O O O O O Hf Hf O O O O O O Hf O Hf O O O O Hf O O O O O O Hf Hf Hf Hf O O Hf O O O Hf Hf O O O Hf O O O Hf Hf Hf O Hf O O O Hf Hf O O Hf O O O O O Hf O O O Ti Sc O O O O O O O Sc Sc Sc O O Ti Sc O Sc", "tags": "010010110101110000001111100001100101110110010101000011100010001111111111211221122212122212112112111122211112121122222122212122222121121112112111111111111111111111111", "positions_angstrom": [[6.141, 8.973, 7.503], [0.9, 5.976, 12.111], [9.391, 1.949, 9.263], [10.166, 5.298, 6.457], [1.08, 7.833, 10.043], [6.963, 2.756, 8.615], [8.335, 3.204, 9.394], [8.79, 9.338, 15.359], [1.742, 6.793, 5.685], [4.473, 8.853, 10.704], [8.683, 5.002, 7.063], [8.908, 0.2, 11.341], [7.446, 3.13, 12.461], [3.493, 9.86, 14.825], [5.403, 3.307, 6.658], [3.148, 7.397, 7.862], [1.824, 9.548, 8.186], [3.17, 6.574, 6.457], [3.683, 3.306, 8.635], [4.172, 9.455, 9.252], [5.563, 9.901, 11.365], [4.829, 8.849, 14.582], [8.39, 6.634, 12.642], [3.548, 3.386, 10.272], [4.683, 7.266, 10.397], [0.199, 6.823, 6.207], [8.494, 9.266, 6.779], [4.538, 7.1, 5.728], [6.724, 8.22, 5.208], [0.119, 3.461, 12.341], [6.315, 1.981, 12.414], [7.877, 6.436, 6.842], [0.592, 8.653, 8.773], [2.043, 3.9, 10.652], [10.077, 9.801, 9.256], [9.037, 0.399, 9.726], [9.648, 10.154, 12.672], [5.282, 7.328, 14.359], [7.638, 0.006, 9.017], [6.978, 6.032, 12.296], [5.043, 3.36, 14.889], [3.407, 5.007, 6.708], [8.854, 4.558, 8.636], [3.894, 1.99, 11.038], [5.357, 8.448, 6.146], [10.437, 8.736, 12.604], [4.016, 9.436, 6.488], [0.444, 2.709, 14.926], [8.147, 7.855, 5.997], [7.968, 3.675, 6.377], [6.979, 1.038, 6.67], [7.304, 10.127, 7.49], [10.169, 2.42, 13.484], [5.293, 5.811, 10.083], [9.266, 7.766, 15.312], [4.506, 4.257, 7.624], [0.11, 7.644, 7.609], [5.345, 5.358, 8.538], [5.853, 7.062, 12.87], [3.329, 9.028, 7.936], [9.567, 7.525, 5.229], [6.842, 2.643, 7.005], [8.046, 3.373, 10.974], [10.154, 9.958, 16.168], [3.251, 9.014, 11.727], [7.198, 3.061, 17.423], [4.487, 4.608, 10.826], [3.169, 8.948, 16.379], [6.78, 5.869, 10.702], [1.394, 4.426, 12.025], [8.586, 9.97, 13.896], [9.763, 5.154, 14.914], [10.163, 3.923, 23.666], [3.338, 9.489, 18.259], [7.395, 9.497, 16.13], [10.161, 10.613, 22.141], [4.912, 9.495, 21.853], [6.73, 2.86, 19.051], [4.816, 6.773, 19.467], [4.911, 6.773, 21.654], [4.912, 4.243, 21.844], [6.66, 3.924, 23.663], [3.093, 2.837, 19.793], [8.411, 9.498, 21.848], [4.867, 1.747, 19.394], [6.661, 5.362, 22.134], [10.164, 6.729, 23.606], [10.159, 1.48, 23.618], [4.511, 5.633, 17.866], [1.411, 9.493, 21.849], [9.016, 5.68, 17.869], [3.099, 5.533, 19.983], [1.411, 8.021, 23.238], [3.215, 0.339, 19.946], [3.022, 4.214, 18.26], [8.412, 4.248, 21.852], [6.658, 0.451, 19.93], [8.157, 8.418, 18.483], [5.331, 8.461, 18.524], [6.765, 9.904, 17.932], [4.919, 1.522, 21.657], [8.412, 6.776, 21.651], [3.158, 9.169, 23.668], [1.212, 2.801, 17.809], [3.053, 8.003, 19.57], [10.195, 8.039, 19.918], [4.948, 5.005, 15.868], [1.412, 2.774, 23.242], [8.506, 6.769, 19.519], [4.911, 8.022, 23.24], [1.045, 8.09, 17.81], [8.821, 3.033, 17.801], [10.164, 5.36, 22.134], [3.162, 6.727, 23.61], [1.416, 6.77, 21.652], [10.16, 9.171, 23.665], [3.161, 10.608, 22.14], [10.091, 9.465, 18.472], [6.661, 6.73, 23.609], [6.662, 9.172, 23.666], [8.413, 1.528, 21.657], [1.439, 1.636, 19.56], [1.413, 4.241, 21.848], [6.746, 1.71, 16.684], [3.163, 3.921, 23.665], [3.162, 5.359, 22.135], [8.411, 8.026, 23.236], [4.913, 2.776, 23.239], [3.164, 1.479, 23.609], [8.485, 1.737, 19.577], [1.408, 1.521, 21.66], [6.669, 5.991, 19.945], [6.892, 4.448, 16.679], [6.662, 10.614, 22.142], [1.399, 4.713, 14.987], [10.142, 5.478, 20.034], [2.886, 4.412, 16.225], [8.412, 2.775, 23.243], [8.604, 0.388, 18.165], [10.217, 0.339, 20.04], [6.666, 1.481, 23.617], [10.218, 2.914, 19.869], [4.476, 2.879, 17.685], [1.345, 6.881, 19.473], [4.074, 6.3, 14.655], [6.87, 4.553, 12.999], [8.561, 2.583, 13.525], [10.216, 4.228, 18.496], [4.863, 1.756, 15.803], [1.223, 5.321, 18.108], [2.066, 9.395, 14.223], [4.322, 0.594, 13.925], [1.403, 0.169, 18.094], [2.957, 0.815, 15.844], [1.307, 6.68, 14.759], [2.314, 4.24, 13.353], [1.265, 8.339, 15.725], [1.116, 1.248, 16.243], [8.284, 5.914, 15.938], [4.859, 0.342, 17.886], [0.11, 0.89, 13.157], [4.916, 0.913, 12.154], [1.655, 7.948, 11.82], [6.395, 6.649, 15.408], [10.021, 6.76, 13.522]]}, "run_times": ["melt and quench of 2 cells with the learned potential PET-MAD, 64 runs (165 atoms): 2,443 to 5,454 s each on 4 vCPUs (AMD EPYC, Intel Xeon).", "r²SCAN relaxation, 128 runs (165 atoms): 82 to 1,142 s each on 16 vCPUs (AMD EPYC, Intel Xeon).", "HSE06 single point, 4 runs (165 atoms): 401 to 666 s each on 16 vCPUs (AMD EPYC)."]}